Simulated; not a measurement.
{"formula": "BaSr2Hf2O7", "space_group": "I4/mmm", "property": "phonon spectrum", "method": {"name": "harmonic phonons by finite displacements in r²SCAN", "program": "Our DFT code for the forces and phonopy 4.13 for the interpolation, with our own scripts for the force constants and sums", "known_error": "In our tests of r²SCAN, 11 of 136 crystals with a measured structure had an imaginary mode, and in 7 crystals whose lowest mode was at 20i to 73i cm⁻¹, VASP's lay within 9 cm⁻¹ of it."}, "notes": ["The force constants are from frozen waves at 4 distinct wavevectors, on a superlattice that is at least 8 Å across.", "The LO–TO splitting is from Born charges and ε∞ found by perturbation theory in our DFT code with r²SCAN.", "The optical frequencies at Γ are without the shift of the longitudinal modes.", "The zone's boundary is listed only where a wave doubles the cell.", "The dispersion's lines are in the reciprocal axes of the conventional cell, and run from Γ up to the wave that doubles the primitive cell. A point with * is interpolated, which is least sure for the lowest branches, and can make a real mode imaginary. At ζ = 0 the longitudinal modes have their shift for that direction. On a superlattice under 10 Å across, a low mode with * can be off by half or more, as one was in our test of HfVGe.", "A negative frequency is an imaginary one.", "Wavevectors q are in the reciprocal axes of the conventional cell.", "The values leave out spin–orbit coupling.", "The remaining notes are on the crystal's structure and ground state.", "The gap in r²SCAN is typically 20 to 30% too narrow, by our tests."], "caution": "Some of these results are doubtful; see the notes after them.", "structure": {"cell": {"a": 4.137, "c": 21.031}, "sites": [["Ba", "2a", 0, 0, 0], ["Sr", "4e", 0, 0, 0.1869], ["Hf", "4e", 0, 0, 0.3986], ["O", "2b", 0, 0, 0.5], ["O", "4e", 0, 0, 0.301], ["O", "8g", 0, 0.5, 0.1008]], "relaxed_in": "r²SCAN", "starting_structure": "a calculated one, made by putting other elements into a structure from the Materials Project or the Crystallography Open Database and relaxing it with the learned potential PET-OMat"}, "values": {"has_imaginary_modes": true, "most_imaginary_frequency_cm-1": -99, "most_imaginary_at": "q = (1/2, 1/2, 0)", "highest_frequency_cm-1": 829, "optical_frequencies_at_gamma_cm-1": [59, 59, 63, 63, 96, 96, 98, 98, 131, 144, 164, 164, 168, 188, 210, 210, 213, 213, 217, 217, 234, 250, 257, 257, 266, 407, 498, 561, 561, 566, 566, 619, 685], "highest_longitudinal_frequency_at_gamma_cm-1": 704, "frequencies_at_zone_boundary_cm-1": {"q = (1/2, 1/2, 0)": [-99, -71, -51, -21, 26, 50, 93, 99, 99, 109, 120, 121, 139, 144, 170, 179, 179, 192, 196, 247, 253, 291, 311, 337, 353, 371, 376, 396, 416, 477, 535, 556, 625, 628, 826, 829], "q = (0, 0, 1)": [39, 39, 45, 45, 71, 71, 82, 91, 91, 102, 102, 103, 132, 170, 170, 186, 192, 202, 202, 210, 210, 216, 216, 233, 250, 262, 262, 396, 407, 561, 561, 566, 566, 610, 668, 687], "q = (1/2, 0, 1/2)": [55, 74, 84, 84, 87, 94, 94, 99, 106, 109, 120, 128, 161, 166, 182, 191, 192, 199, 201, 235, 270, 274, 282, 288, 302, 311, 372, 373, 422, 498, 549, 553, 554, 574, 780, 787]}, "dispersion_cm-1": {"(ζ, 0, 0)": {"ζ = 0": [0, 0, 0, 59, 59, 63, 77, 96, 98, 98, 129, 131, 144, 164, 168, 172, 188, 210, 213, 213, 217, 217, 234, 250, 253, 257, 266, 384, 407, 498, 561, 561, 565, 619, 685, 704], "ζ = 1/2*": [58, 75, 83, 85, 86, 87, 94, 99, 109, 109, 125, 129, 153, 175, 182, 183, 191, 199, 202, 240, 267, 274, 282, 288, 303, 310, 372, 373, 422, 497, 549, 553, 554, 574, 780, 787], "ζ = 1": [39, 39, 45, 45, 71, 71, 82, 91, 91, 102, 102, 103, 132, 170, 170, 186, 192, 202, 202, 210, 210, 216, 216, 233, 250, 262, 262, 396, 407, 561, 561, 566, 566, 610, 668, 687]}, "(ζ, ζ, 0)": {"ζ = 0": [0, 0, 0, 59, 59, 63, 77, 96, 98, 98, 129, 131, 144, 164, 168, 172, 188, 210, 213, 213, 217, 217, 234, 250, 253, 257, 266, 384, 407, 498, 561, 561, 565, 619, 685, 704], "ζ = 1/4*": [41, 59, 69, 72, 88, 94, 97, 111, 114, 120, 125, 145, 155, 155, 176, 181, 186, 186, 199, 199, 219, 244, 271, 302, 312, 341, 347, 392, 412, 490, 556, 567, 591, 592, 764, 764], "ζ = 1/2": [-99, -71, -51, -21, 26, 50, 93, 99, 99, 109, 120, 121, 139, 144, 170, 179, 179, 192, 196, 247, 253, 291, 311, 337, 353, 371, 376, 396, 416, 477, 535, 556, 625, 628, 826, 829]}, "(0, 0, ζ)": {"ζ = 0": [0, 0, 0, 59, 59, 63, 63, 96, 96, 98, 98, 135, 144, 164, 164, 177, 188, 210, 210, 213, 213, 217, 217, 234, 250, 257, 257, 397, 407, 561, 561, 565, 565, 619, 656, 692], "ζ = 1/2*": [24, 24, 47, 54, 54, 67, 67, 93, 93, 100, 100, 127, 135, 167, 167, 182, 190, 208, 208, 210, 210, 216, 216, 234, 250, 260, 260, 396, 407, 561, 561, 566, 566, 614, 662, 690], "ζ = 1": [39, 39, 45, 45, 71, 71, 82, 91, 91, 102, 102, 103, 132, 170, 170, 186, 192, 202, 202, 210, 210, 216, 216, 233, 250, 262, 262, 396, 407, 561, 561, 566, 566, 610, 668, 687]}}, "density_of_states": {"bin_width_cm-1": 50, "percent_of_modes": [2, 16, 16, 15, 9, 8, 5, 5, 3, 2, 3, 8, 2, 0, 1, 3, 1], "percent_imaginary": 1.3}, "mean_frequency_cm-1": null, "zero_point_energy_meV_per_atom": null, "vibrational_entropy_J_per_K_mol_atoms": null, "isochoric_heat_capacity_J_per_K_mol_atoms": null}, "ground_state": {"method": "r²SCAN", "program": "our DFT code", "energy_above_hull_meV_per_atom": 12, "magnetic_order": "none"}, "notes_on_the_results": {"notes": ["There are imaginary modes at 1 of the 4 wavevectors that were calculated. The lowest calculated mode is 99i cm⁻¹ at q = (1/2, 1/2, 0). It has 78% of its kinetic energy on O and 21% on Sr. O moves furthest. So the crystal would distort at 0 K, unless zero-point motion prevents it. Heat can make such a structure stable, which harmonic phonons can't show.", "The sums over the modes don't count as values, since they need every mode to be real. With every imaginary mode, which is 1.3% of all, taken as a real one of the same size, the sums over the zone give a mean frequency of 270 cm⁻¹, a zero-point energy of 50.1 meV per atom, and at 298 K an entropy of 27.7 and a heat capacity of 21.0 J/(K·mol of atoms). The lowest gap in the spectrum runs from 397 to 407 cm⁻¹."]}, "run_times": {"this_property": ["Our DFT code, r²SCAN single point, 13 runs (12 atoms, 72 k-points): 14 to 24 s each on 4 vCPUs (AMD EPYC), summing to 4.7 min.", "Our DFT code, r²SCAN single point, 25 runs (24 atoms, 36 k-points): 11 to 18 s each on 16 vCPUs (AMD EPYC), summing to 5.8 min.", "Our DFT code, r²SCAN DFPT permittivity and Born charges with their ground state (12 atoms, 64 k-points, further k-points of its own for the field's response): 18 s on 16 vCPUs (AMD EPYC).", "phonopy, phonon spectrum and thermal properties from given force constants (12 atoms): 7 s on 4 vCPUs (Intel Xeon).", "phonopy, phonon density of states from given force constants (12 atoms): 3 s on 4 vCPUs (Intel Xeon).", "phonopy, phonon dispersion from given force constants (12 atoms): 1 s on 4 vCPUs (Intel Xeon).", "Together these used 2.0 vCPU-hours."]}}